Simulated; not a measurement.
{"formula": "Cd4CrPaO8", "space_group": "R3m", "property": "band gap", "method": {"name": "HSE06, without phonons or spin–orbit coupling, but for the values that name the coupling", "program": "dft", "known_error": "In our tests on 44 magnetic insulators of 3d metals, HSE06 missed the measured gap, mostly an edge of absorption, by 0.7 eV on average, and was usually too wide."}, "notes": ["Whether the gap is direct is judged in the zone of the magnetic cell, which is twice as large as the crystal's primitive cell and folds its bands.", "That is with the moments along c, and is only an estimate, since a magnet's band edges may be other states in the two methods.", "The remaining notes are on the crystal's structure and ground state.", "Few compounds of Pa have been made, so a missing competing phase is likelier than usual.", "r²SCAN+U can choose the wrong magnetic order, or give one to a crystal that really has none."], "caution": "The crystal's structure or ground state is in some doubt; see the notes after the results.", "values": {"band_gap_eV": 2.29, "gap_type": "direct", "least_direct_gap_eV": 2.29, "band_gap_with_spin_orbit_eV": 2.27, "sizes_of_the_largest_moments_within_atomic_spheres_μB": {"Cr": 2.46}}, "structure": {"cell": {"a": 6.411, "c": 16.551}, "sites": [["Cd", "3a", 0, 0, 0], ["Cd", "9b", 0.1611, 0.8389, 0.203], ["Cr", "3a", 0, 0, 0.366], ["Pa", "3a", 0, 0, 0.7313], ["O", "3a", 0, 0, 0.1293], ["O", "3a", 0, 0, 0.6067], ["O", "9b", 0.1574, 0.8426, 0.4428], ["O", "9b", 0.1892, 0.8108, 0.9645]], "relaxed_in": "r²SCAN+U (U = 1 eV on Cr)", "starting_structure": "a calculated one from the Alexandria database"}, "ground_state": {"method": "r²SCAN+U", "program": "dft", "energy_above_hull_meV_per_atom": 225, "band_gap_eV": 1.26, "band_gap_with_spin_orbit_eV": 1.24, "magnetic_order": "antiferromagnetic", "kind_of_order_is_decided_in_this_method": false}, "notes_on_the_results": {"notes": ["The gap with spin–orbit coupling is HSE06's, less the 0.02 eV that the coupling takes from the gap in r²SCAN+U on this structure.", "The remaining notes are on the crystal's structure and ground state.", "The magnetic order is undecided, since the lowest states are too close to rank with confidence.", "The gap depends on the order: in r²SCAN+U and on the same k-points, another state, with a net moment of 3.0 μB per formula unit, has a gap that is 0.15 eV narrower."]}, "run_times": {"this_property": ["HSE06 single point with band energies (28 atoms, 25 k-points, bands at 5 k-points, spin-polarised): 10 min on 16 vCPUs (Intel Xeon)."]}}